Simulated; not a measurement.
{"formula": "Gd2SnH2", "space_group": "I4/mmm", "property": "optical response and colour of a metal", "method": {"name": "r²SCAN", "program": "dft", "known_error": "In our tests on 21 metals, its reflectance near 633 nm missed the measured one by 4 percentage points in the median, but by 19 to 28 in copper, TiN and AuAl₂, and in an earlier test by 38 in VN."}, "notes": ["The spectrum is that of independent particles, without local fields or spin–orbit coupling. The free electrons' damping isn't calculated, but taken as 0.1 eV. The transitions between bands are smeared by 0.1 eV, and their lifetimes, which would smooth peaks and dips, are left out.", "A reflectance is a flat surface's at normal incidence, and the colour is that of its mirror reflection in daylight. They and ε are means over polarisations. The film is free-standing and has that mean ε, and the sunlight is AM1.5G. The sphere is far smaller than the wavelength, and a value for a range is a mean over photon energy. The dip is the lowest clear local minimum from 390 to 750 nm, and its place is only rough.", "The remaining notes are on the crystal's structure and ground state.", "r²SCAN can choose the wrong magnetic order in a metal."], "caution": "Some of these results are doubtful; see the notes after them.", "structure": {"cell": {"a": 4.017, "c": 10.96}, "sites": [["Gd", "4e", 0, 0, 0.3476], ["Sn", "2a", 0, 0, 0], ["H", "4d", 0, 0.5, 0.25]], "relaxed_in": "r²SCAN", "starting_structure": "a calculated one, made by putting other elements into a structure from the Materials Project or the Crystallography Open Database and relaxing it with the learned potential PET-OMat"}, "values": {"unscreened_plasma_energy_of_free_electrons_eV": null, "polarisation_of_plasmon_and_onset": "none, as they are those of the mean ε", "lowest_plasmon_eV": null, "interband_onset_eV": null, "reflectance_percent": {"450 nm": 51, "550 nm": 44, "633 nm": 45, "650 nm": 45}, "permittivity_at_633_nm": {"ε1": 7.7, "ε2": 16}, "dip_in_reflectance": {"wavelength_nm": 520, "reflectance_percent": 43}, "interband_ε2": {"0.5 eV": 26, "0.75 eV": 22, "1 eV": 22, "1.25 eV": 21, "1.5 eV": 19, "2 eV": 16, "3 eV": 15, "5 eV": 6.8}, "colour_CIELAB": {"L*": 73, "a*": 4, "b*": -5, "C*": 6}, "sunlight_absorbed_by_an_opaque_piece_percent": 52, "daylight_through_a_10_nm_film_percent": 28, "width_of_hyperbolic_range_eV": 0.0, "absorption_of_a_small_sphere_in_water_um2_per_um3": {"400 to 700 nm": 13, "700 to 1350 nm": 5.2}, "mean_interband_ε2_from_800_to_2500_nm": 22}, "ground_state": {"method": "r²SCAN", "program": "dft", "energy_above_hull_meV_per_atom": 0, "magnetic_order": "antiferromagnetic"}, "notes_on_the_results": {"notes": ["In this method it is a semimetal, whose few free carriers depend on how the Fermi level is smeared. Their plasma energy comes out about 1.2 eV (1.2 across c and 1.3 along c), which is too rough to count as a value, and the plasmon gets none either.", "Up to 8 eV, the mean ε₂ of the transitions between bands has a local peak of 19 at 2.7 eV. It is already over 1 at 0.3 eV, the lowest energy that is looked at, so no onset is given.", "At 633 nm, depending on the polarisation, it reflects 43% across c and 49% along c, a contrast of 6 points.", "The absorption of a small sphere of it in water has no strong, clear peak between 0.5 and 5 eV, but rises to 68 μm² per μm³ by 5 eV. The sphere's plasmon needs ε₁ near −3.5 and a small ε₂.", "From 4.72 eV to 5.38 eV, ε₁ is negative for one polarisation and positive for another, and that is the widest of several such stretches. But to count as hyperbolic it has to be larger in size than ε₂ in both, and no such range is 0.05 eV wide. Within that stretch it comes nearest at 5.24 eV, where ε is 0.00 + 6.8i across c and −3.5 + 4.7i along c.", "These are the figures of the magnetic order that is given, and can change much with that order. The plasma energy and colour can be far off if the moments are false. Its magnetic order, with its orbitals, has less symmetry than the structure, and so adds to any difference between polarisations. Domains, or warmth, would average that part out. r²SCAN misplaces the f levels of Gd, so the transitions from or to them are unreliable.", "The remaining notes are on the crystal's structure and ground state.", "The crystal's relaxation moved far from the starting structure.", "In its magnetic order, a distortion strains the crystal by up to 0.2%, which is averaged out in the structure that is given."]}, "run_times": {"this_property": ["r²SCAN single point with independent-particle optics (10 atoms, 540 k-points, 270-point k-mesh for the optics, 154 bands, k·p interpolation between the k-points, spin-polarised): 1.7 min on 16 vCPUs (Intel Xeon)."]}}